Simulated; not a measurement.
{"formula": "Ba3Ge4", "space_group": "P4_2/mnm", "property": "Bader charges", "method": {"name": "r²SCAN, with Bader's analysis of the density", "program": "our DFT code", "known_error": "In our tests on over 100 crystals, our DFT code's and VASP's mean charges of an element differed by 0.01 e in the median, and by about 0.3 e at most, in perchlorates, where our DFT code's match a calculation with all the electrons."}, "notes": ["Sites are numbered by element in the order of the structure's list, and are given only where an element's atoms differ by 0.05 e or more.", "A Bader charge is not an oxidation state: in a salt it's usually smaller, and in an alloy it also counts how the atoms share the space.", "Our own script averages the atoms' charges, and gives any maximum of the density on a bond between two like atoms of a non-metal or metalloid to those atoms."], "caution": "The crystal's structure or ground state is in some doubt; see the notes after the results.", "values": {"mean_charges_e": {"Ba": 1.23, "Ge": -0.92}, "charges_of_unlike_sites_e": {"Ba1": 1.24, "Ba2": 1.19, "Ba3": 1.25, "Ge1": -0.71, "Ge2": -1.13}, "mean_basin_volumes_Å3": {"Ba": 30.7, "Ge": 33.6}}, "structure": {"cell": {"a": 8.642, "c": 12.122}, "sites": [["Ba", "4d", 0, 0.5, 0.25], ["Ba", "4e", 0, 0, 0.1698], ["Ba", "4f", 0.3385, 0.3385, 0], ["Ge", "8i", 0.0921, 0.698, 0], ["Ge", "8j", 0.1984, 0.1984, 0.3505]], "relaxed_in": "r²SCAN", "starting_structure": "a calculated one from the Materials Project"}, "ground_state": {"method": "r²SCAN", "program": "our DFT code", "energy_above_hull_meV_per_atom": 0, "magnetic_order": "none"}, "notes_on_the_results": {"notes": ["The remaining notes are on the crystal's structure and ground state.", "In r²SCAN, a gap as narrow as this crystal's is often half the real one, or less."]}, "run_times": {"this_property": ["Our DFT code, r²SCAN single point with Bader charges (28 atoms, 75 k-points): 22 s on 16 vCPUs (AMD EPYC)."]}}